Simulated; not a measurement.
{"what": "Modifying a surface, as before an etch: added O, on bare Au(100)", "coverage": "24 O atoms in the cell, which is 17.8 per nm², or 3/2 for each (1×1) cell of the unreconstructed face", "series": "The coverage changes, through 1, 4, 8, 12, 16, 24 and 32 in the cell.", "method": "Plane-wave PAW DFT in our DFT code, with a smooth cutoff centred on 570 eV, a Γ-centred 3×3 mesh, a dipole correction, and Gaussian smearing of 0.2 eV, extrapolated to zero. Slabs and gases were relaxed in r²SCAN+rVV10. RPBE and rev-vdW-DF2 are single points on the r²SCAN+rVV10 structures and lattice, and of those only rev-vdW-DF2 has dispersion. The cell keeps the untreated lattice, so a modified layer can be strained. Energies have no zero-point, thermal or spin–orbit terms, and none is a barrier. Each slab's energy had a search for lower electronic states, spin-polarised ones included. Each gas is the lowest of a few shapes, in each functional's own lowest spin, which needn't be the measured ground state.", "starting_surface": "Au₈₀, over 134.5 Å². The slab was cut from the bulk crystal, with 5 atomic layers. The lowest 2 are held at the bulk's places. It lacks any reconstruction that needs a larger cell or another number of atoms, which the real clean face can have.", "search": "Basin hopping with short anneals, on the learned potentials PET-MAD-XS and PET-MAD-S (1.6), which have no spin, tried 21,778 structures, with the added atoms on the surface, in its bonds and beneath it. From the lowest, 200 more were tried on another learned potential. The lowest structures on like materials and with other added elements were also tried here, first on a learned potential. The surface's own atoms could move, but none was added or lost. A structure didn't count if a molecule had come off, if two like added atoms had bonded, if one lay among the held atoms, or if it stood over 6 Å above the starting top. DFT calculated 16 of them and relaxed 8, with PET-MAD-S choosing the optimiser's steps. DFT ranked them without spin, apart from the few that had a search for lower states. The lowest in this cell needn't be the real surface's form, nor one that it can reach.", "known_errors": "This kind's check against measurements passed for structures, and missed for energies and levels. In r²SCAN+rVV10, 25 bond lengths of adatoms on metals, Si and Ge were off by a mean 1.3% (0.03 Å), and the commonest site was right in all 30 layers, though for I on Ni(100) the lowest structure was a rebuilt one, and not the measured overlayer. It overbound H, O, Cl and I on metals by a mean 12% of the bond to the free atom (0.41 eV in 14 cases, against a mark of 8%), and by 28% in the four with a halogen. On those 14, rev-vdW-DF2 erred by 12% and RPBE by 5%. They take the lowest calculated coverage, which can be below the measured one. In r²SCAN+rVV10, eight changes of a work function, ionisation energy or electron affinity were off by a mean 38% (0.51 eV, against a mark of 25%), and 11 of 12 measured signs were right. The largest error was 87% (2.6 eV), for O on diamond, where the search found a rebuilt layer that the real surface needn't have. Against nine measured enthalpies of reactions among main-group gases, the bare electronic energies were off by a mean 2% (0.16 eV) in r²SCAN+rVV10, 8% in RPBE, 5% in rev-vdW-DF2 and 2% in HSE06. Against four of tungsten's fluorides, which also lack spin–orbit coupling, r²SCAN+rVV10 overbound by a mean 7% (0.9 eV). Removal energies haven't been checked against measurements, and aren't etch rates. They can jump by several eV between coverages, with how well the hole heals. Of about 1,600 whose remaining atoms another calculation also reached, a fifth were over 10% lower with the rest in its lowest known form. RPBE's removal energies can be far below the others'. In one test each on Si, TiN and HfO₂, relaxing the slabs in RPBE at its own volume raised them by 1, 5 and 19% (up to 0.65 eV), which closed under a fifth of that difference. A second search, twice as hard and from another seed, ended over 0.05 eV a cell above or below the first in 3 of 78 plain overlayers, and in 33 of 76 rebuilt layers. Those 33 differed by a median 3% of the mean reaction energy (0.04 eV), and four by over 10%. On the same structures and one k-point, VASP differed from our DFT code by a mean 0.7% in both 173 reaction energies (0.01 eV) and 100 removal energies (0.03 eV). Lower structures can still have been missed. A rebuilt layer's shift of levels depends on the structure that its search ended in, which all the methods share. In 76 such layers a second search moved it by a mean 22% (0.24 eV) in r²SCAN+rVV10, and by up to 2 eV, with a change of sign. It moved 78 plain overlayers' shifts by a mean 4%, and seven of those by 0.05 to 0.5 eV.", "lowest_structure_in_r²SCAN+rVV10": "Back bonds broken in the cell: 84. Added atoms that lie beneath a neighbour: 8. Atoms other than H, N, O, S and halogens that lie over 1.2 Å from the starting places that they best match: 20 Au (up to 2.9 Å; 12 lifted by over 1.5 Å, and at most 2.6). With so many moved, another matching of the atoms could give far fewer broken and new bonds. The added atoms have parted a group of 8 of its own atoms from the rest, so which atom came from where is unsure.", "reaction_energies_eV (negative is downhill)": [{"reaction": "1/2 O₂(g) → O(surface)", "mean_from_the_starting_surface": {"r²SCAN+rVV10": -0.33, "RPBE": 0.11, "rev-vdW-DF2": -0.29}, "methods_on_its_sign": "they disagree, though the two with dispersion agree", "mean_from_16_to_24_in_the_cell": {"r²SCAN+rVV10": -0.17, "RPBE": 0.23, "rev-vdW-DF2": -0.15}}, {"reaction": "O(g) → O(surface)", "mean_from_the_starting_surface": {"r²SCAN+rVV10": -3.17, "RPBE": -2.79, "rev-vdW-DF2": -3.37}, "methods_on_its_sign": "they agree"}, {"reaction": "H₂O(g) → O(surface) + H₂(g)", "mean_from_the_starting_surface": {"r²SCAN+rVV10": 2.15, "RPBE": 2.47, "rev-vdW-DF2": 2.13}, "methods_on_its_sign": "they agree"}], "taking_off_an_atom": {"about": "The energy to take one atom of the surface into the gas, alone or with ligands from within 5 Å. PET-MAD-S ranked up to 12 unlike atoms that have enough within that reach, mostly with only their own and the nearest others, and DFT relaxed what the easiest of those left behind. That had no further search, so each value is an upper bound on its reaction's energy in this cell. A lone atom was taken from a modified site. Bonds and moves are net changes, since a like atom can drop into the hole. Only these products were tried.", "from_this_surface": [{"leaves_as": "Au(g)", "its_unpaired_electrons_in_r²SCAN+rVV10": 1, "energy_eV": {"r²SCAN+rVV10": 4.4, "RPBE": 2.7, "rev-vdW-DF2": 3.88}, "methods_on_the_sign": "they agree", "bonds_cut": {"Au–O": 2, "Au–Au": 3}, "atoms_tried": 4, "largest_move_of_the_rest_Å": 0.13}, {"leaves_as": "AuO(g)", "its_unpaired_electrons_in_r²SCAN+rVV10": 1, "energy_eV": {"r²SCAN+rVV10": 5.47, "RPBE": 3.14, "rev-vdW-DF2": 4.81}, "methods_on_the_sign": "they agree", "bonds_cut": {"Au–O": 3, "Au–Au": 4}, "its_ligands": "It had 1 of its 1 ligand already.", "atoms_tried": 4, "largest_move_of_the_rest_Å": 0.28}], "from_the_starting_surface": [{"leaves_as": "Au(g)", "its_unpaired_electrons_in_r²SCAN+rVV10": 1, "energy_eV": {"r²SCAN+rVV10": 4.23, "RPBE": 2.85, "rev-vdW-DF2": 3.81}, "methods_on_the_sign": "they agree", "bonds_cut": {"Au–Au": 8}, "atoms_tried": 1, "largest_move_of_the_rest_Å": 0.12}]}, "the_modified_layer": {"about": "All in r²SCAN+rVV10, as means over each group. For the surface's own atoms, two numbers are the values before and after the modification. Bonds are judged by distance. A back bond joins two of the starting surface's atoms, other than H and terminal groups, and counts as broken once it's 25% longer or another atom has gone into it. ICOHP (more negative for a stronger covalent bond, and not a bond energy) and the bond order ICOBI come from our DFT code's own, still provisional projection, and compare only between bonds of the same elements. Bader's charges are left out where their basins are in doubt. Löwdin's depend on the projection, and show only trends.", "added_atoms": [{"atoms": "16 O, bonded to 3 Au", "height_over_those_Å": 0.64, "Bader_charge_e": -0.84, "Löwdin_charge_e": -0.82, "O–Au": {"length_Å": 2.033, "range_Å": [1.99, 2.19], "ICOHP_eV": -3.02, "ICOBI": 0.41}}, {"atoms": "8 O, bonded to 3 Au, with at least one of those over 0.6 Å above it", "height_over_those_Å": -0.71, "Bader_charge_e": -0.84, "Löwdin_charge_e": -0.8, "O–Au": {"length_Å": 2.016, "ICOHP_eV": -3.13, "ICOBI": 0.42}}], "lowest_and_highest_added_atom_over_the_starting_top_Å": [-0.66, 2.69], "mean_distance_to_the_nearest_like_added_atom_Å": {"O": 2.76}, "the_surface's_atoms": [{"atoms": "8 Au, bonded to 1 O of the added atoms", "rise_Å": -0.11, "Bader_charge_e": [0.04, 0.21], "change_of_Löwdin_charge_e": 0.13, "back_bonds_an_atom": {"before": 12.0, "kept": 7.0, "broken": 5.0}, "kept_back_bonds": {"to": "Au", "length_Å": [2.901, 2.855], "ICOHP_eV": [-0.67, -0.78], "ICOBI": [0.093, 0.122]}}, {"atoms": "4 Au, bonded to 2 O of the added atoms", "rise_Å": 0.5, "Bader_charge_e": [-0.05, 0.48], "change_of_Löwdin_charge_e": 0.47, "back_bonds_an_atom": {"before": 8.0, "kept": 4.0, "broken": 4.0}, "kept_back_bonds": {"to": "Au", "length_Å": [2.891, 2.92], "ICOHP_eV": [-0.71, -0.56], "ICOBI": [0.116, 0.08]}}, {"atoms": "4 lifted Au, bonded to 2 O of the added atoms", "rise_Å": 2.57, "Bader_charge_e": [-0.04, 0.5], "change_of_Löwdin_charge_e": 0.47, "back_bonds_an_atom": {"before": 8.0, "kept": 3.0, "broken": 5.0}, "kept_back_bonds": {"to": "Au", "length_Å": [2.894, 3.03], "ICOHP_eV": [-0.75, -0.5], "ICOBI": [0.124, 0.067]}}, {"atoms": "4 Au, bonded to 4 O of the added atoms", "rise_Å": 1.31, "Bader_charge_e": [0.04, 1.14], "change_of_Löwdin_charge_e": 1.03, "back_bonds_an_atom": {"before": 12.0, "kept": 5.0, "broken": 7.0}, "kept_back_bonds": {"to": "Au", "length_Å": [2.897, 3.26], "ICOHP_eV": [-0.65, -0.12], "ICOBI": [0.092, 0.016]}}, {"atoms": "8 lifted Au, bonded to 4 O of the added atoms", "rise_Å": 1.62, "Bader_charge_e": [-0.05, 1.18], "change_of_Löwdin_charge_e": 1.18, "back_bonds_an_atom": {"before": 8.0, "kept": 2.0, "broken": 6.0}, "kept_back_bonds": {"to": "Au", "length_Å": [2.899, 2.899], "ICOHP_eV": [-0.83, -0.06], "ICOBI": [0.142, 0.009]}}], "broken_back_bonds_in_the_cell": 84}, "levels_eV": {"work_function_before_and_after": {"r²SCAN+rVV10": [5.12, 5.39], "RPBE": [4.85, 5.09], "rev-vdW-DF2": [5.31, 5.52]}, "its_change": {"r²SCAN+rVV10": 0.27, "RPBE": 0.24, "rev-vdW-DF2": 0.22}}, "other_structures": {"others_that_r²SCAN+rVV10_relaxed_to_within_0.01_to_0.2_eV_a_cell": 0}, "structure": {"about": "Relaxed in r²SCAN+rVV10, in Cartesian Å, and without its 48 deepest atoms.", "cell": [[11.597, 0.0, 0.0], [0.0, 11.597, 0.0], [0.0, 0.0, 28.0]], "added": ["O 7.25 4.92 12.87", "O 1.45 4.92 12.87", "O 4.35 4.92 12.87", "O 10.15 4.92 12.87", "O 7.25 0.89 12.87", "O 10.15 0.89 12.87", "O 1.45 0.89 12.87", "O 4.35 0.89 12.87", "O 10.15 10.73 10.72", "O 4.35 10.73 10.72", "O 7.25 10.73 10.72", "O 1.45 10.73 10.72", "O 7.25 6.67 10.72", "O 10.15 6.67 10.72", "O 1.45 6.67 10.72", "O 4.35 6.67 10.72", "O 8.70 4.27 9.52", "O 2.90 4.27 9.52", "O 5.80 4.27 9.52", "O 11.60 4.27 9.52", "O 8.70 1.54 9.52", "O 11.60 1.54 9.52", "O 5.80 1.54 9.52", "O 2.90 1.54 9.52"], "others": ["Au 4.35 2.90 12.75", "Au 7.25 2.90 12.75", "Au 10.15 2.90 12.75", "Au 1.45 2.90 12.75", "Au 5.80 5.80 11.80", "Au 2.90 5.80 11.80", "Au 8.70 5.80 11.80", "Au 0.00 5.80 11.80", "Au 8.70 0.01 11.80", "Au 0.00 0.01 11.80", "Au 2.90 0.01 11.80", "Au 5.80 0.01 11.80", "Au 1.45 8.70 10.68", "Au 4.35 8.70 10.68", "Au 7.25 8.70 10.68", "Au 10.15 8.70 10.68", "Au 7.25 2.90 9.46", "Au 10.15 2.90 9.46", "Au 1.45 2.90 9.46", "Au 4.35 2.90 9.46", "Au 8.70 8.70 8.12", "Au 5.80 8.70 8.12", "Au 0.00 8.70 8.12", "Au 2.90 8.70 8.12", "Au 11.60 11.52 8.05", "Au 5.80 11.52 8.05", "Au 8.70 11.52 8.05", "Au 2.90 11.52 8.05", "Au 11.60 5.88 8.04", "Au 2.90 5.88 8.04", "Au 5.80 5.88 8.04", "Au 8.70 5.88 8.04"]}, "run_times": ["r²SCAN+rVV10 relaxation of the starting surface in our DFT code, with other functionals' single points (80 atoms): 1,830 s on 16 vCPUs (AMD EPYC).", "r²SCAN+rVV10 relaxations of a gas in our DFT code, with other functionals' single points, 6 runs (1 to 3 atoms): 29 to 971 s each on 8 vCPUs (AMD EPYC, Intel Xeon).", "relaxations with the treatment undone, on the learned potential PET-MAD-S (1.6): 31 s on 32 vCPUs (AMD EPYC 9755).", "r²SCAN+rVV10 relaxations of the surfaces that products leave behind, in our DFT code, with other functionals' single points, 2 runs (79 to 103 atoms): 999 to 4,966 s each on 32 vCPUs (AMD EPYC, Intel Xeon 6975P-C).", "basin hopping on the learned potentials PET-MAD-XS and PET-MAD-S (1.6), 2 runs (104 atoms): 2,446 to 2,473 s each on 16 vCPUs (AMD EPYC, Intel Xeon).", "random changes to structures, with no calculation: 7 s on 4 vCPUs (AMD EPYC).", "relaxations with a learned potential, and not DFT, 4 runs (104 atoms): 1 to 9 s each on one shared H100.", "r²SCAN+rVV10 relaxations of a coverage's candidates in our DFT code, with other functionals' single points (104 atoms): 5,841 s on 32 vCPUs (Intel Xeon 6975P-C)."]}